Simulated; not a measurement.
{"material": "amorphous SiO₂/largely crystalline HfO₂ with an oxide layer of 75% Lu and 25% Pm", "family": "dipole layers between amorphous silica and largely crystalline hafnia", "design": {"dopant": "Pm", "codopant": "Lu", "share": 75}, "added_cations_1e14_per_cm2": {"Lu": 5.44, "Pm": 1.81}, "method": "Learned potentials made this structure. NEP89 quenched the two films, and PET-MAD relaxed them, and then, with every mass set to 25 u, melted the middle of the stack at 5000 K, held it at 3200 K for 4.5 ps, cooled it to 1400 K in 9 ps and then to 100 K, and relaxed it. r²SCAN in our DFT code at 500 eV (PAW, Γ point, dipole correction) then relaxed it for up to 12 steps, towards 0.12 eV/Å. Atoms tagged 0 stayed where the potentials put them, and those tagged 2 moved as one body. The undoped stacks' and crystalline oxides' values were calculated beforehand in our DFT code, with the same PAW files. A threshold shift is the vacuum step of a blank, which is the same stack with a layer of HfO₂, less this stack's. The learned potential is poor for open 4f shells, so it melted La in place of Pm, and only the DFT relaxation tells the two apart. There Pm is trivalent, with its 4f electrons held in the core, so their levels are left out of the gap.", "check_against_measurements": "This method missed its check: for six elements, differences between mean shifts were 0.32 V off, where 0.25 was allowed and predicting no change gives 0.44. That supports a large change's direction, and not its size. The other quantities are unchecked. No measured shift was compared for Lu. No measured shift was compared for Pm.", "limits": "There is no silicon channel, gate metal or fixed charge, and the layer was put at the interface by hand. The potentials have no explicit long-range electrostatics. PET-MAD's energies favour large dipoles more than r²SCAN's do, so it probably exaggerates differences between layers. The slab's free faces can set its gap. The melt's height is fixed by an assumed volume for each oxide, which the added thickness mostly repeats.", "note": "This is one small glass. Its step scatters from glass to glass by 0.6 to 1.2 V, depending on the layer, so only the mean of many is a prediction. A state's shares are as our DFT code divides it among the atoms, and another division would give other shares.", "caution": "Some of these results are doubtful; see the notes after them.", "zero_of_the_shifts": "The blank only adds HfO₂ to HfO₂, which should shift nothing, yet its vacuum step lies 0.26 ± 0.05 V from that of the stack with no layer, for an unknown cause. So the zero of these shifts is unsure by about that much, and those from the blank were mostly more negative than the measured ones.", "threshold_shift_of_all_cells_V": {"mean": -0.288, "standard_error": 0.068, "cells": 128, "mean_from_the_stack_with_no_layer": -0.024}, "r2SCAN": {"vacuum_step_hafnia_less_silica_eV": -0.483, "slab_gap_eV": 4.118, "highest_filled_state_shares": {"O": 0.94, "Si": 0.0, "Hf": 0.06, "Lu": 0.0, "Pm": 0.0}, "lowest_empty_state_shares": {"O": 0.39, "Si": 0.0, "Hf": 0.61, "Lu": 0.0, "Pm": 0.0}, "threshold_shift_V": -0.783, "largest_force_left_eV_per_angstrom": 0.102, "dopants": {"Lu": {"effective_coordination_number": 5.38, "oxygen_bond_angstrom": 2.209, "share_of_its_oxygens_on_Si": 0.5, "share_of_its_oxygens_on_Hf": 0.54}, "Pm": {"effective_coordination_number": 5.61, "oxygen_bond_angstrom": 2.396, "share_of_its_oxygens_on_Si": 0.5, "share_of_its_oxygens_on_Hf": 0.5}}, "Si_O_Si_bridges": 41, "oxygens_on_one_Si": 14, "O_O_bonds": 0}, "structure_from_the_learned_potentials": {"cell_angstrom": [10.5, 10.5, 29.0], "elements": "O O Si O O O O O O Si Si O Si Si Si O O O Si O O O Si O O O Si Si O O Si O O O Si O Si O O Si O O O O O Si O Si O Si Si O O Si Si Si O O O O O Si O O O O Si Si O O O O Hf O O Hf Hf O O Hf O O O Hf O O O O O O O O O Hf O O O Hf Hf O O Hf O Hf O O Hf O Hf O Hf O O O Hf O Hf Hf O O O O O Hf Hf O Hf Hf Hf Hf O O O O O O Hf O O O O Hf O O Lu Lu O Lu Pm O O Pm Lu O O O O Lu O O O O O Lu", "tags": "01111011100000101111101111100001011011100010001001100011011011101101010121122121111122211211222211222111122221212111122222112112111111221122222211111111111111111111", "positions_angstrom": [[4.499, 5.243, 7.955], [5.342, 9.882, 15.268], [1.98, 7.971, 14.054], [5.746, 1.458, 12.326], [2.343, 8.006, 10.955], [5.368, 9.921, 7.784], [8.079, 10.41, 15.108], [1.578, 10.33, 11.443], [4.185, 6.366, 10.575], [0.792, 3.009, 8.605], [7.914, 2.068, 6.331], [8.447, 5.785, 8.464], [2.76, 0.124, 5.59], [0.438, 2.083, 5.82], [7.802, 5.947, 9.905], [2.792, 8.955, 5.177], [2.819, 3.112, 12.329], [6.971, 9.748, 11.486], [9.258, 3.494, 10.967], [8.733, 5.096, 10.946], [7.707, 7.464, 10.397], [0.823, 3.657, 5.436], [2.811, 6.562, 11.451], [5.86, 0.908, 9.807], [9.603, 9.034, 11.251], [10.005, 0.508, 12.849], [3.763, 10.226, 15.188], [3.788, 9.513, 7.978], [1.086, 4.467, 7.886], [6.609, 2.054, 5.326], [2.963, 7.455, 6.008], [4.166, 3.845, 10.14], [4.731, 3.863, 5.7], [5.984, 4.021, 12.65], [4.792, 5.214, 9.569], [4.02, 1.155, 5.172], [2.718, 3.65, 10.821], [0.724, 8.608, 13.262], [3.115, 9.138, 14.144], [8.201, 5.135, 7.007], [9.337, 1.757, 5.578], [6.716, 5.608, 6.438], [10.075, 3.442, 12.346], [8.079, 3.522, 7.035], [2.84, 0.066, 7.21], [6.01, 0.874, 8.2], [6.366, 5.243, 9.827], [5.057, 2.26, 5.858], [9.622, 5.495, 6.237], [0.223, 9.77, 12.214], [6.85, 2.672, 12.428], [3.342, 8.028, 7.485], [1.396, 0.926, 5.13], [5.08, 5.308, 6.426], [2.884, 9.54, 10.942], [9.333, 9.773, 15.939], [7.493, 1.018, 7.521], [4.309, 9.937, 11.668], [1.992, 5.16, 11.117], [1.676, 6.366, 6.025], [9.928, 3.113, 9.537], [5.698, 0.208, 11.269], [1.913, 2.756, 9.745], [4.261, 6.503, 5.627], [3.309, 9.821, 9.448], [7.907, 7.841, 12.993], [0.707, 5.04, 6.374], [8.084, 8.555, 11.56], [0.707, 1.94, 7.402], [2.878, 10.146, 16.56], [5.08, 1.998, 7.471], [7.863, 2.659, 11.155], [9.11, 4.669, 22.331], [5.414, 4.788, 20.258], [3.719, 1.357, 14.884], [3.859, 2.082, 23.436], [7.359, 2.083, 23.438], [2.107, 1.642, 20.057], [5.608, 6.031, 23.811], [9.129, 3.474, 17.933], [0.14, 0.166, 15.666], [4.072, 8.229, 18.424], [6.259, 6.374, 14.603], [9.542, 8.806, 18.947], [0.355, 8.805, 22.055], [9.112, 3.227, 23.86], [3.858, 8.804, 22.052], [10.409, 5.754, 14.197], [2.946, 4.458, 14.886], [3.863, 6.083, 21.852], [2.622, 6.711, 13.095], [8.75, 2.19, 19.489], [7.353, 8.803, 22.053], [9.103, 9.917, 22.338], [7.357, 6.085, 21.852], [9.104, 0.783, 23.81], [1.582, 7.489, 15.564], [0.783, 5.789, 19.358], [5.606, 9.921, 22.341], [7.363, 3.554, 22.044], [2.108, 3.224, 23.854], [6.992, 1.058, 19.76], [5.434, 2.179, 19.595], [3.487, 4.599, 16.799], [0.127, 7.364, 18.036], [0.359, 6.085, 21.851], [5.611, 4.671, 22.329], [5.608, 0.786, 23.817], [0.356, 7.328, 23.441], [0.021, 4.909, 17.535], [3.857, 7.329, 23.441], [6.56, 0.156, 17.973], [9.103, 8.473, 23.865], [4.882, 5.647, 17.797], [10.218, 6.396, 16.066], [8.423, 5.483, 15.84], [7.225, 5.827, 19.785], [0.357, 2.081, 23.434], [2.107, 6.029, 23.807], [3.861, 3.553, 22.042], [2.107, 0.782, 23.808], [0.355, 0.834, 21.851], [5.878, 9.933, 20.271], [6.473, 5.621, 16.474], [7.354, 7.328, 23.442], [0.348, 2.202, 18.0], [3.596, 2.832, 19.848], [2.107, 9.916, 22.336], [5.985, 8.703, 18.611], [3.898, 6.4, 19.603], [8.982, 9.905, 17.51], [9.269, 5.101, 20.058], [2.361, 4.606, 20.139], [9.08, 10.232, 20.265], [3.865, 0.834, 21.853], [2.107, 8.472, 23.863], [0.211, 1.138, 19.682], [8.467, 2.462, 16.418], [7.354, 0.834, 21.854], [0.359, 3.554, 22.04], [5.604, 8.476, 23.87], [2.111, 4.668, 22.329], [9.107, 6.031, 23.809], [5.61, 3.229, 23.856], [1.226, 4.264, 13.543], [2.122, 8.414, 17.743], [7.428, 4.675, 18.126], [4.337, 3.224, 13.884], [8.044, 5.472, 13.483], [7.598, 2.531, 13.85], [6.552, 7.657, 16.894], [6.435, 1.502, 16.093], [9.533, 1.744, 14.387], [3.176, 2.938, 17.795], [5.357, 3.888, 15.853], [0.787, 2.776, 14.96], [2.021, 7.295, 19.895], [6.888, 8.437, 14.905], [2.401, 5.935, 17.866], [0.872, 9.891, 18.91], [7.941, 7.66, 19.179], [9.226, 8.173, 15.618], [5.695, 7.229, 19.992], [1.672, 1.556, 16.455]]}, "structure_after_r2SCAN": {"cell_angstrom": [10.5, 10.5, 29.0], "elements": "O O Si O O O O O O Si Si O Si Si Si O O O Si O O O Si O O O Si Si O O Si O O O Si O Si O O Si O O O O O Si O Si O Si Si O O Si Si Si O O O O O Si O O O O Si Si O O O O Hf O O Hf Hf O O Hf O O O Hf O O O O O O O O O Hf O O O Hf Hf O O Hf O Hf O O Hf O Hf O Hf O O O Hf O Hf Hf O O O O O Hf Hf O Hf Hf Hf Hf O O O O O O Hf O O O O Hf O O Lu Lu O Lu Pm O O Pm Lu O O O O Lu O O O O O Lu", "tags": "01111011100000101111101111100001011011100010001001100011011011101101010121122121111122211211222211222111122221212111122222112112111111221122222211111111111111111111", "positions_angstrom": [[4.499, 5.243, 7.955], [5.544, 9.591, 15.206], [2.139, 7.739, 14.028], [5.87, 1.271, 12.336], [2.533, 7.814, 10.898], [5.368, 9.921, 7.784], [8.262, 10.106, 15.148], [1.67, 10.096, 11.493], [4.388, 6.155, 10.632], [0.792, 3.009, 8.605], [7.914, 2.068, 6.331], [8.447, 5.785, 8.464], [2.76, 0.124, 5.59], [0.438, 2.083, 5.82], [7.818, 5.772, 9.918], [2.792, 8.955, 5.177], [2.985, 2.926, 12.259], [7.111, 9.592, 11.461], [9.332, 3.349, 10.973], [8.751, 4.933, 10.972], [7.652, 7.272, 10.433], [0.823, 3.657, 5.436], [2.986, 6.383, 11.445], [5.938, 0.823, 9.814], [9.714, 8.748, 11.221], [10.052, 0.2, 12.858], [3.97, 9.955, 15.131], [3.788, 9.513, 7.978], [1.086, 4.467, 7.886], [6.609, 2.054, 5.326], [2.963, 7.455, 6.008], [4.232, 3.655, 10.026], [4.731, 3.863, 5.7], [6.254, 3.822, 12.671], [4.88, 5.041, 9.537], [4.02, 1.155, 5.172], [2.813, 3.503, 10.771], [0.849, 8.316, 13.237], [3.255, 8.934, 14.069], [8.201, 5.135, 7.007], [9.337, 1.757, 5.578], [6.716, 5.608, 6.438], [10.197, 3.299, 12.316], [8.079, 3.522, 7.035], [2.84, 0.066, 7.21], [6.01, 0.874, 8.2], [6.458, 4.949, 9.731], [5.057, 2.26, 5.858], [9.622, 5.495, 6.237], [0.314, 9.488, 12.218], [7.04, 2.432, 12.459], [3.342, 8.028, 7.485], [1.396, 0.926, 5.13], [5.08, 5.308, 6.426], [2.989, 9.372, 10.938], [9.531, 9.454, 15.949], [7.493, 1.018, 7.521], [4.448, 9.744, 11.603], [2.136, 5.017, 11.067], [1.676, 6.366, 6.025], [9.929, 3.074, 9.498], [5.826, 0.044, 11.247], [1.911, 2.679, 9.72], [4.261, 6.503, 5.627], [3.293, 9.793, 9.446], [8.053, 7.598, 12.973], [0.707, 5.04, 6.374], [8.171, 8.349, 11.55], [0.707, 1.94, 7.402], [3.118, 9.837, 16.52], [5.08, 1.998, 7.471], [8.019, 2.41, 11.168], [9.392, 4.277, 22.28], [5.694, 4.426, 20.202], [3.949, 1.086, 14.85], [4.14, 1.69, 23.386], [7.64, 1.691, 23.388], [2.363, 1.308, 20.041], [5.889, 5.639, 23.761], [9.369, 3.119, 17.942], [0.334, -0.151, 15.654], [4.326, 7.864, 18.378], [6.482, 6.05, 14.564], [9.803, 8.438, 18.918], [0.636, 8.413, 22.004], [9.393, 2.834, 23.81], [4.14, 8.412, 22.002], [10.615, 5.484, 14.156], [3.16, 4.18, 14.853], [4.144, 5.691, 21.802], [2.824, 6.516, 13.077], [9.017, 1.816, 19.478], [7.634, 8.411, 22.003], [9.384, 9.525, 22.288], [7.638, 5.692, 21.802], [9.385, 0.391, 23.76], [1.78, 7.234, 15.534], [1.06, 5.412, 19.292], [5.888, 9.529, 22.291], [7.644, 3.162, 21.994], [2.389, 2.832, 23.804], [7.261, 0.682, 19.701], [5.718, 1.817, 19.602], [3.734, 4.23, 16.761], [0.384, 7.006, 17.995], [0.64, 5.693, 21.801], [5.892, 4.279, 22.279], [5.888, 0.394, 23.767], [0.637, 6.936, 23.391], [0.24, 4.563, 17.473], [4.138, 6.937, 23.39], [6.764, -0.164, 17.896], [9.384, 8.081, 23.815], [5.126, 5.267, 17.752], [10.42, 6.078, 16.042], [8.644, 5.169, 15.753], [7.489, 5.475, 19.738], [0.638, 1.689, 23.384], [2.388, 5.637, 23.757], [4.142, 3.161, 21.992], [2.388, 0.39, 23.758], [0.636, 0.442, 21.801], [6.17, 9.557, 20.221], [6.705, 5.255, 16.411], [7.634, 6.936, 23.392], [0.605, 1.877, 17.982], [3.869, 2.462, 19.803], [2.388, 9.524, 22.286], [6.23, 8.353, 18.562], [4.169, 6.038, 19.563], [9.217, 9.575, 17.527], [9.544, 4.7, 19.997], [2.652, 4.241, 20.081], [9.356, 9.858, 20.227], [4.146, 0.442, 21.803], [2.388, 8.08, 23.813], [0.48, 0.769, 19.646], [8.641, 2.11, 16.448], [7.635, 0.442, 21.804], [0.64, 3.162, 21.99], [5.885, 8.083, 23.82], [2.392, 4.276, 22.279], [9.388, 5.639, 23.759], [5.891, 2.836, 23.805], [1.408, 3.96, 13.554], [2.376, 8.06, 17.691], [7.692, 4.36, 18.06], [4.555, 2.96, 13.832], [8.288, 5.288, 13.457], [7.749, 2.184, 13.882], [6.762, 7.289, 16.858], [6.637, 1.151, 16.038], [9.69, 1.437, 14.441], [3.436, 2.565, 17.752], [5.599, 3.496, 15.796], [0.986, 2.452, 14.934], [2.278, 6.932, 19.836], [7.081, 8.124, 14.912], [2.645, 5.568, 17.801], [1.141, 9.545, 18.845], [8.201, 7.296, 19.096], [9.416, 7.86, 15.612], [5.962, 6.873, 19.942], [1.897, 1.227, 16.429]]}, "notes_on_the_results": {"known_limit": "Where our DFT code holds a lanthanide's 4f shell in the core, it uses pslibrary's PAW files with an added f projector. That projector was set by agreement with VASP, so a repeat in VASP isn't wholly independent. "}, "run_times": ["melt and quench of 2 cells with the learned potential PET-MAD, 64 runs (164 atoms): 2,552 to 5,030 s each on 4 vCPUs (AMD EPYC, Intel Xeon).", "r²SCAN relaxation in our DFT code, 128 runs (164 atoms): 147 to 1,136 s each on 16 vCPUs (AMD EPYC, Intel Xeon).", "HSE06 single point in our DFT code, 4 runs (164 atoms): 464 to 1,301 s each on 16 vCPUs (AMD EPYC, Intel Xeon)."]}